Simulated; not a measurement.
{"material": "amorphous Al₁O₀.₃₃N₀.₇₈ on InGaP₂", "family": "amorphous insulators on silicon, germanium and other cubic channels", "design": {"channel": "InGaP2", "host": "Al", "guest": "Al", "share": 0.2, "nitrogen": 0.7}, "what": "one periodic stack of amorphous Al₁O₀.₃₃N₀.₇₈ and InGaP₂(001), with two interfaces", "formula": "Al84Ga24In24N72O30P40", "method": "A stack is periodic, with two abrupt interfaces on InGaP₂(001), and has no native oxide, interlayer, hydrogen or fixed charge. Both of the channel's faces end in Ga and In. The insulator has just enough extra anions to take the electrons of the faces' cut bonds. The channel is an unstrained, ordered cell of eight atoms, and not a random alloy. The insulator was melted and quenched between the faces by the learned potential PET-MAD, with every mass set to 25 u, under restraints that keep the channel whole, its back bonds free of anions, the anions apart and the film unpolarised. Then r²SCAN relaxed it for up to about eight steps at one k-point, with the channel's inner planes held, and lined up the two sides by the potentials at their atoms. The insulator's edges are medians over 6 cells of the glass alone, which PET-MAD quenched and r²SCAN relaxed. They are from PBE0 with 1/ε∞ of exact exchange, in one snapshot of PET-MAD's zero-point and 300 K vibrations. The channel's edges are HSE06's at r²SCAN's lattice, with the valence edge raised as spin–orbit coupling raises r²SCAN's. The code is our DFT code, but for the channel's lattice and spin–orbit shift and the glass's ε∞, which are VASP's.", "check_against_measurements": {"summary": "This method failed its check, against internal photoemission from one group on 12 channels and photoemission from seven groups on silicon. Between channels, a change in the insulator's conduction edge over the channel's valence edge was 0.68 eV off (root mean square), where 0.5 was allowed and predicting no change gives 0.70. A change of insulator was 0.69 eV off for electrons, against 0.64, and 0.87 for holes, against 0.92. Without silica, both were about twice as far off as predicting no change. Against internal photoemission, the conduction edges of insulators other than silica lay 0.5 eV too low on silicon, on average, and 0.5 eV too high on germanium. Barriers for holes were 0.7 eV too high on average, and Al₂O₃'s and HfO₂'s on silicon 0.9 to 2.3 eV too high. Nine of the alloy channels weren't compared, SiGe among them. The channel's gap, which the barrier for electrons subtracts, is unchecked, as are the density, the permittivity and the bonds.", "properties": {}}, "caveats": ["The potential feels no long-range field, and it sets where the ions near the interface end up, and so the interface's dipole. Melting eight pairs again in r²SCAN moved their mean barriers by up to 0.7 eV, and the standard errors leave that out.", "A stack has a gap if r²SCAN gives it over 0.3 eV at its one k-point. The others are averaged in, and the mean is unsound if they are the majority.", "By our own rule, a cell is partly crystallised if its cations' strongest Bragg peak is over half a perfect crystal's. Glassy ones have 0.15 to 0.4 of it, and some lie between.", "The hybrid's gaps of these glasses can miss those of real films by about 2 eV either way. Silica's is 9.9 eV against a measured 8.9 (Afanas'ev and Stesmans, 2000)."], "this_stack": {"electron_barrier_ev": 0.953, "hole_barrier_ev": 1.669, "r2scan_gap_at_one_k_point_ev": 1.904}, "mean_of_all_stacks": {"electron_barrier_ev": 1.311, "hole_barrier_ev": 1.311, "percent_with_a_gap": 90.0}, "partly_crystallised": false, "strongest_bragg_peak_of_the_cations": 0.161, "mean_atom_of_the_channel_faces": {"bonds_to_insulator_anions": 2.125, "bonds_to_insulator_cations": 0.812, "bonds_along_the_face": 0.0, "share_with_under_four_bonds": 0.0}, "largest_force_left_ev_angstrom": 0.072, "quench_ps": 13.8, "structure_from_learned_potential": {"lattice_angstrom": [[11.355, 0.0, 0.0], [0.0, 11.355, 0.0], [0.0, 0.0, 33.123]], "sites_fractional": [["Ga", 0.0259, 0.0423, 0.41], ["In", 0.2478, 0.2598, 0.4316], ["Ga", 0.0395, 0.5469, 0.4389], ["In", 0.2619, 0.7769, 0.438], ["Ga", 0.4829, 0.0014, 0.4245], ["In", 0.6958, 0.2569, 0.4363], ["Ga", 0.4869, 0.5332, 0.4158], ["In", 0.7321, 0.7349, 0.4345], ["P", 0.1133, 0.3902, 0.3909], ["P", 0.3765, 0.1338, 0.3833], ["P", 0.1144, 0.8734, 0.3862], ["P", 0.3693, 0.6568, 0.3812], ["P", 0.5975, 0.3797, 0.3827], ["P", 0.8696, 0.1525, 0.3873], ["P", 0.6095, 0.8692, 0.387], ["P", 0.8927, 0.6336, 0.3922], ["Ga", 0.0011, 0.2597, 0.3441], ["In", 0.2491, 0.9981, 0.342], ["Ga", 0.9982, 0.7501, 0.3436], ["In", 0.2485, 0.5021, 0.3436], ["Ga", 0.4973, 0.247, 0.3407], ["In", 0.7494, 0.0022, 0.3454], ["Ga", 0.5041, 0.755, 0.3403], ["In", 0.7556, 0.5031, 0.3462], ["P", 0.1144, 0.125, 0.3], ["P", 0.3856, 0.375, 0.3], ["P", 0.1144, 0.625, 0.3], ["P", 0.3856, 0.875, 0.3], ["P", 0.6144, 0.125, 0.3], ["P", 0.8856, 0.375, 0.3], ["P", 0.6144, 0.625, 0.3], ["P", 0.8856, 0.875, 0.3], ["Ga", 0.0, 0.0, 0.2571], ["In", 0.25, 0.25, 0.2571], ["Ga", 0.0, 0.5, 0.2571], ["In", 0.25, 0.75, 0.2571], ["Ga", 0.5, 0.0, 0.2571], ["In", 0.75, 0.25, 0.2571], ["Ga", 0.5, 0.5, 0.2571], ["In", 0.75, 0.75, 0.2571], ["P", 0.1144, 0.375, 0.2143], ["P", 0.3856, 0.125, 0.2143], ["P", 0.1144, 0.875, 0.2143], ["P", 0.3856, 0.625, 0.2143], ["P", 0.6144, 0.375, 0.2143], ["P", 0.8856, 0.125, 0.2143], ["P", 0.6144, 0.875, 0.2143], ["P", 0.8856, 0.625, 0.2143], ["Ga", 0.0, 0.25, 0.1714], ["In", 0.25, 0.0, 0.1714], ["Ga", 0.0, 0.75, 0.1714], ["In", 0.25, 0.5, 0.1714], ["Ga", 0.5, 0.25, 0.1714], ["In", 0.75, 0.0, 0.1714], ["Ga", 0.5, 0.75, 0.1714], ["In", 0.75, 0.5, 0.1714], ["P", 0.1144, 0.125, 0.1286], ["P", 0.3856, 0.375, 0.1286], ["P", 0.1144, 0.625, 0.1286], ["P", 0.3856, 0.875, 0.1286], ["P", 0.6144, 0.125, 0.1286], ["P", 0.8856, 0.375, 0.1286], ["P", 0.6144, 0.625, 0.1286], ["P", 0.8856, 0.875, 0.1286], ["Ga", 0.9969, 0.0026, 0.0837], ["In", 0.2496, 0.2522, 0.0848], ["Ga", 0.0052, 0.4996, 0.0863], ["In", 0.2475, 0.7548, 0.0842], ["Ga", 0.5039, 0.0014, 0.0855], ["In", 0.7573, 0.2419, 0.0837], ["Ga", 0.5037, 0.5021, 0.0866], ["In", 0.7549, 0.7468, 0.0835], ["P", 0.1284, 0.3922, 0.0414], ["P", 0.39, 0.1278, 0.0423], ["P", 0.1233, 0.8919, 0.0412], ["P", 0.3976, 0.636, 0.0425], ["P", 0.6226, 0.3821, 0.045], ["P", 0.8921, 0.1297, 0.0344], ["P", 0.626, 0.8861, 0.0414], ["P", 0.9056, 0.6241, 0.0406], ["Ga", 0.0271, 0.2876, 0.9903], ["In", 0.2393, 0.0398, 0.9937], ["Ga", 0.03, 0.7532, 0.9979], ["In", 0.3015, 0.4865, 0.0], ["Ga", 0.5113, 0.2489, 0.0035], ["In", 0.791, 0.9443, 0.9898], ["Ga", 0.4878, 0.7807, 0.0007], ["In", 0.7814, 0.4814, 0.0018], ["Al", 0.0551, 0.3907, 0.5158], ["N", 0.8271, 0.9721, 0.8448], ["N", 0.4254, 0.6927, 0.8072], ["N", 0.5752, 0.1126, 0.7943], ["Al", 0.6152, 0.2081, 0.6102], ["Al", 0.3677, 0.6305, 0.7568], ["Al", 0.8709, 0.5096, 0.707], ["N", 0.3501, 0.5587, 0.6088], ["N", 0.2213, 0.6294, 0.5425], ["O", 0.5675, 0.8763, 0.7534], ["N", 0.3264, 0.83, 0.8891], ["O", 0.8332, 0.4748, 0.6532], ["Al", 0.203, 0.0494, 0.5671], ["O", 0.1443, 0.0366, 0.5182], ["N", 0.5889, 0.8958, 0.8419], ["Al", 0.5236, 0.1634, 0.4946], ["N", 0.64, 0.2223, 0.9625], ["Al", 0.4322, 0.4409, 0.5846], ["Al", 0.9316, 0.3383, 0.5722], ["Al", 0.8715, 0.097, 0.6981], ["Al", 0.8424, 0.2755, 0.7526], ["N", 0.633, 0.8245, 0.6678], ["Al", 0.7824, 0.7725, 0.6844], ["Al", 0.6327, 0.0355, 0.7485], ["N", 0.8792, 0.679, 0.5628], ["Al", 0.589, 0.3806, 0.9465], ["Al", 0.8254, 0.5882, 0.608], ["O", 0.0193, 0.516, 0.7174], ["N", 0.124, 0.1158, 0.4478], ["N", 0.7161, 0.1749, 0.8713], ["O", 0.1075, 0.6098, 0.6265], ["Al", 0.39, 0.581, 0.6648], ["Al", 0.2763, 0.3116, 0.8425], ["Al", 0.9549, 0.389, 0.8341], ["N", 0.9704, 0.5796, 0.9239], ["O", 0.0147, 0.763, 0.7459], ["N", 0.3686, 0.9509, 0.8135], ["Al", 0.8586, 0.0943, 0.8817], ["N", 0.5634, 0.0128, 0.5211], ["Al", 0.1576, 0.7937, 0.8677], ["O", 0.4385, 0.787, 0.6131], ["N", 0.1509, 0.1042, 0.7961], ["Al", 0.6475, 0.0005, 0.5694], ["Al", 0.8455, 0.1242, 0.5386], ["N", 0.0976, 0.0577, 0.6089], ["O", 0.4289, 0.5097, 0.4709], ["Al", 0.2704, 0.8403, 0.6962], ["O", 0.3935, 0.2452, 0.6767], ["Al", 0.4149, 0.0861, 0.7913], ["N", 0.683, 0.2855, 0.6552], ["N", 0.3555, 0.183, 0.4889], ["N", 0.2094, 0.5912, 0.7743], ["Al", 0.787, 0.61, 0.843], ["N", 0.1186, 0.3791, 0.8345], ["N", 0.8667, 0.04, 0.4889], ["N", 0.8847, 0.3426, 0.9625], ["Al", 0.1461, 0.9973, 0.6567], ["N", 0.6727, 0.8316, 0.5785], ["Al", 0.8467, 0.3078, 0.6528], ["Al", 0.6346, 0.4489, 0.6377], ["O", 0.3643, 0.4162, 0.5389], ["O", 0.3437, 0.0929, 0.7419], ["Al", 0.3658, 0.6914, 0.5695], ["Al", 0.8351, 0.8162, 0.5891], ["N", 0.811, 0.0309, 0.652], ["N", 0.9156, 0.8247, 0.9646], ["O", 0.0154, 0.8031, 0.4998], ["N", 0.3562, 0.4576, 0.8411], ["N", 0.4703, 0.7486, 0.5304], ["N", 0.042, 0.055, 0.6999], ["O", 0.678, 0.5908, 0.5175], ["Al", 0.9927, 0.9393, 0.9327], ["Al", 0.1315, 0.5903, 0.9212], ["N", 0.871, 0.9703, 0.5666], ["Al", 0.177, 0.5371, 0.5878], ["Al", 0.4548, 0.4504, 0.8832], ["N", 0.4941, 0.0398, 0.9062], ["N", 0.7107, 0.1758, 0.5638], ["Al", 0.4922, 0.8403, 0.8008], ["Al", 0.628, 0.6543, 0.9191], ["N", 0.9126, 0.2682, 0.8019], ["Al", 0.2902, 0.2852, 0.526], ["N", 0.1524, 0.9843, 0.9357], ["Al", 0.0418, 0.1892, 0.8205], ["O", 0.665, 0.6021, 0.6151], ["N", 0.3189, 0.9767, 0.6634], ["N", 0.619, 0.3305, 0.4954], ["N", 0.3868, 0.7222, 0.7057], ["N", 0.1799, 0.6232, 0.4623], ["N", 0.5739, 0.7785, 0.9507], ["Al", 0.085, 0.6686, 0.509], ["Al", 0.2703, 0.3188, 0.9397], ["N", 0.824, 0.4489, 0.8627], ["Al", 0.0158, 0.8938, 0.7136], ["Al", 0.4137, 0.9481, 0.6147], ["Al", 0.8553, 0.4685, 0.9211], ["Al", 0.653, 0.9929, 0.6572], ["N", 0.8495, 0.7462, 0.814], ["N", 0.1561, 0.219, 0.9622], ["Al", 0.5861, 0.1721, 0.9095], ["Al", 0.8396, 0.561, 0.5287], ["N", 0.117, 0.8373, 0.6725], ["Al", 0.4041, 0.0957, 0.6919], ["Al", 0.6788, 0.5461, 0.7541], ["Al", 0.6372, 0.7468, 0.5296], ["Al", 0.9248, 0.0631, 0.6127], ["O", 0.6708, 0.5916, 0.8063], ["O", 0.1542, 0.2726, 0.6547], ["Al", 0.3691, 0.6817, 0.8651], ["Al", 0.4318, 0.9461, 0.8657], ["N", 0.3658, 0.2396, 0.8021], ["Al", 0.0677, 0.2241, 0.6997], ["N", 0.3689, 0.8918, 0.977], ["Al", 0.5967, 0.7481, 0.6181], ["N", 0.2006, 0.6353, 0.8703], ["Al", 0.5175, 0.5522, 0.8178], ["N", 0.7353, 0.8309, 0.4905], ["Al", 0.2534, 0.8465, 0.9407], ["N", 0.1739, 0.3062, 0.732], ["Al", 0.2069, 0.5234, 0.8289], ["Al", 0.5257, 0.8072, 0.7072], ["N", 0.5342, 0.5087, 0.6743], ["Al", 0.9556, 0.8617, 0.8363], ["O", 0.1624, 0.7188, 0.9561], ["Al", 0.4877, 0.9116, 0.9394], ["Al", 0.1418, 0.7422, 0.7741], ["O", 0.5469, 0.3049, 0.7366], ["N", 0.8756, 0.7379, 0.6405], ["O", 0.0159, 0.1462, 0.8744], ["Al", 0.9043, 0.7256, 0.9167], ["Al", 0.5248, 0.2745, 0.7893], ["O", 0.506, 0.5293, 0.7577], ["Al", 0.2429, 0.2015, 0.7654], ["Al", 0.7351, 0.8313, 0.8508], ["Al", 0.6374, 0.2153, 0.7027], ["N", 0.5669, 0.3633, 0.5909], ["Al", 0.4703, 0.4262, 0.7143], ["N", 0.6955, 0.5091, 0.9439], ["Al", 0.8914, 0.8852, 0.5119], ["Al", 0.6899, 0.3364, 0.858], ["Al", 0.1395, 0.1383, 0.9125], ["O", 0.2384, 0.2059, 0.5692], ["O", 0.6281, 0.5763, 0.4412], ["N", 0.5564, 0.3337, 0.8946], ["Al", 0.6706, 0.0485, 0.836], ["N", 0.9651, 0.2441, 0.5233], ["N", 0.6069, 0.0959, 0.4499], ["N", 0.7795, 0.6477, 0.7243], ["O", 0.1971, 0.3774, 0.4926], ["N", 0.0892, 0.3996, 0.5729], ["O", 0.852, 0.8752, 0.7208], ["N", 0.554, 0.0451, 0.6143], ["N", 0.7576, 0.7083, 0.8883], ["O", 0.6002, 0.3822, 0.8162], ["O", 0.7753, 0.4235, 0.7428], ["Al", 0.0359, 0.7252, 0.6453], ["N", 0.3092, 0.4803, 0.7023], ["Al", 0.0208, 0.117, 0.4926], ["N", 0.4189, 0.3584, 0.9671], ["N", 0.869, 0.0618, 0.9374], ["Al", 0.1602, 0.478, 0.7338], ["Al", 0.8053, 0.197, 0.964], ["Al", 0.8635, 0.7488, 0.7587], ["N", 0.3578, 0.9289, 0.4662], ["Al", 0.4352, 0.9043, 0.5192], ["N", 0.5635, 0.065, 0.6989], ["O", 0.2578, 0.2394, 0.8915], ["Al", 0.2687, 0.3284, 0.6853], ["N", 0.0053, 0.8325, 0.8889], ["Al", 0.1108, 0.2434, 0.6041], ["Al", 0.6825, 0.3374, 0.5492], ["N", 0.9156, 0.2674, 0.701], ["N", 0.7562, 0.1392, 0.7367], ["Al", 0.5856, 0.497, 0.4865], ["Al", 0.2528, 0.052, 0.4783], ["Al", 0.6965, 0.9923, 0.4824], ["O", 0.2202, 0.47, 0.9401], ["N", 0.1134, 0.8433, 0.8171], ["N", 0.5093, 0.5999, 0.8819], ["N", 0.9792, 0.5275, 0.4955], ["Al", 0.2117, 0.9564, 0.7947], ["N", 0.8087, 0.4376, 0.5651], ["O", 0.222, 0.8632, 0.748], ["Al", 0.2862, 0.5288, 0.4979], ["O", 0.3364, 0.9614, 0.566], ["N", 0.9366, 0.2327, 0.6129]]}, "structure_after_r2scan": {"lattice_angstrom": [[11.355, 0.0, 0.0], [0.0, 11.355, 0.0], [0.0, 0.0, 33.123]], "sites_fractional": [["Ga", 0.0217, 0.0303, 0.4104], ["In", 0.241, 0.2439, 0.4331], ["Ga", 0.0335, 0.5288, 0.4399], ["In", 0.2545, 0.7577, 0.4397], ["Ga", 0.4773, 0.9858, 0.4259], ["In", 0.6888, 0.2383, 0.4376], ["Ga", 0.4815, 0.5181, 0.4166], ["In", 0.7251, 0.7169, 0.4354], ["P", 0.1106, 0.379, 0.3913], ["P", 0.3758, 0.1255, 0.3848], ["P", 0.1127, 0.8633, 0.3868], ["P", 0.3677, 0.6478, 0.3825], ["P", 0.5966, 0.3687, 0.3837], ["P", 0.8669, 0.1451, 0.3881], ["P", 0.6066, 0.8585, 0.3878], ["P", 0.8905, 0.6255, 0.393], ["Ga", 0.9974, 0.255, 0.3444], ["In", 0.2455, 0.9942, 0.3427], ["Ga", 0.9944, 0.7453, 0.3437], ["In", 0.244, 0.4969, 0.3442], ["Ga", 0.4933, 0.2422, 0.3409], ["In", 0.7446, 0.9963, 0.346], ["Ga", 0.4993, 0.7493, 0.3406], ["In", 0.752, 0.4984, 0.3468], ["P", 0.1144, 0.125, 0.3], ["P", 0.3856, 0.375, 0.3], ["P", 0.1144, 0.625, 0.3], ["P", 0.3856, 0.875, 0.3], ["P", 0.6144, 0.125, 0.3], ["P", 0.8856, 0.375, 0.3], ["P", 0.6144, 0.625, 0.3], ["P", 0.8856, 0.875, 0.3], ["Ga", 0.0, 0.0, 0.2571], ["In", 0.25, 0.25, 0.2571], ["Ga", 0.0, 0.5, 0.2571], ["In", 0.25, 0.75, 0.2571], ["Ga", 0.5, 0.0, 0.2571], ["In", 0.75, 0.25, 0.2571], ["Ga", 0.5, 0.5, 0.2571], ["In", 0.75, 0.75, 0.2571], ["P", 0.1144, 0.375, 0.2143], ["P", 0.3856, 0.125, 0.2143], ["P", 0.1144, 0.875, 0.2143], ["P", 0.3856, 0.625, 0.2143], ["P", 0.6144, 0.375, 0.2143], ["P", 0.8856, 0.125, 0.2143], ["P", 0.6144, 0.875, 0.2143], ["P", 0.8856, 0.625, 0.2143], ["Ga", 0.0, 0.25, 0.1714], ["In", 0.25, 0.0, 0.1714], ["Ga", 0.0, 0.75, 0.1714], ["In", 0.25, 0.5, 0.1714], ["Ga", 0.5, 0.25, 0.1714], ["In", 0.75, 0.0, 0.1714], ["Ga", 0.5, 0.75, 0.1714], ["In", 0.75, 0.5, 0.1714], ["P", 0.1144, 0.125, 0.1286], ["P", 0.3856, 0.375, 0.1286], ["P", 0.1144, 0.625, 0.1286], ["P", 0.3856, 0.875, 0.1286], ["P", 0.6144, 0.125, 0.1286], ["P", 0.8856, 0.375, 0.1286], ["P", 0.6144, 0.625, 0.1286], ["P", 0.8856, 0.875, 0.1286], ["Ga", 0.9943, 0.0003, 0.0829], ["In", 0.2498, 0.25, 0.0849], ["Ga", 0.0084, 0.4948, 0.0867], ["In", 0.2493, 0.7508, 0.084], ["Ga", 0.5041, 0.9997, 0.0859], ["In", 0.7595, 0.2407, 0.0843], ["Ga", 0.5059, 0.4977, 0.0867], ["In", 0.7553, 0.7453, 0.0835], ["P", 0.1285, 0.3867, 0.0405], ["P", 0.3822, 0.1152, 0.0427], ["P", 0.1135, 0.8774, 0.0413], ["P", 0.3962, 0.6242, 0.0422], ["P", 0.6156, 0.3691, 0.0449], ["P", 0.8934, 0.1292, 0.036], ["P", 0.6275, 0.8858, 0.0415], ["P", 0.8977, 0.6094, 0.0416], ["Ga", 0.0203, 0.2649, 0.9945], ["In", 0.2283, 0.0229, 0.9952], ["Ga", 0.0186, 0.7323, 0.9993], ["In", 0.3045, 0.4704, 0.9991], ["Ga", 0.5061, 0.2302, 0.0036], ["In", 0.742, 0.881, 0.9721], ["Ga", 0.4853, 0.7762, 0.0052], ["In", 0.7818, 0.4571, 0.0026], ["Al", 0.0467, 0.3656, 0.5167], ["N", 0.82, 0.9424, 0.8452], ["N", 0.4201, 0.6615, 0.8104], ["N", 0.5657, 0.0806, 0.7951], ["Al", 0.6064, 0.1769, 0.6108], ["Al", 0.3614, 0.6032, 0.7597], ["Al", 0.8633, 0.4765, 0.7091], ["N", 0.3413, 0.529, 0.6102], ["N", 0.213, 0.6031, 0.5444], ["O", 0.5593, 0.8432, 0.7547], ["N", 0.3233, 0.8082, 0.8921], ["O", 0.8291, 0.4428, 0.6553], ["Al", 0.1957, 0.0207, 0.5678], ["O", 0.1372, 0.0129, 0.5188], ["N", 0.582, 0.8668, 0.8434], ["Al", 0.5181, 0.1399, 0.4972], ["N", 0.6337, 0.197, 0.9638], ["Al", 0.4236, 0.4122, 0.5858], ["Al", 0.9245, 0.3102, 0.5733], ["Al", 0.8623, 0.0649, 0.6991], ["Al", 0.8348, 0.242, 0.7539], ["N", 0.6242, 0.7918, 0.6692], ["Al", 0.7719, 0.7376, 0.6862], ["Al", 0.6238, 0.0029, 0.7495], ["N", 0.8736, 0.6481, 0.5655], ["Al", 0.5912, 0.3572, 0.9472], ["Al", 0.8167, 0.5543, 0.6097], ["O", 0.0112, 0.4827, 0.7209], ["N", 0.1195, 0.0998, 0.4492], ["N", 0.7068, 0.1451, 0.8715], ["O", 0.0993, 0.574, 0.6292], ["Al", 0.3804, 0.5474, 0.6665], ["Al", 0.2695, 0.2851, 0.8438], ["Al", 0.9544, 0.356, 0.8347], ["N", 0.9673, 0.5489, 0.924], ["O", 0.0065, 0.7308, 0.7467], ["N", 0.361, 0.9189, 0.8144], ["Al", 0.8461, 0.0636, 0.8835], ["N", 0.557, 0.9842, 0.5219], ["Al", 0.1519, 0.7671, 0.8689], ["O", 0.431, 0.7558, 0.6136], ["N", 0.1401, 0.0677, 0.7972], ["Al", 0.6417, 0.9693, 0.5702], ["Al", 0.8374, 0.0983, 0.5395], ["N", 0.0891, 0.0256, 0.6095], ["O", 0.4208, 0.4869, 0.4711], ["Al", 0.2621, 0.8066, 0.6971], ["O", 0.3811, 0.2066, 0.676], ["Al", 0.4059, 0.0545, 0.7919], ["N", 0.6746, 0.2542, 0.6561], ["N", 0.3508, 0.1601, 0.4911], ["N", 0.2052, 0.5601, 0.7757], ["Al", 0.7804, 0.578, 0.8446], ["N", 0.1164, 0.3588, 0.8355], ["N", 0.8609, 0.0151, 0.4898], ["N", 0.8775, 0.3138, 0.9635], ["Al", 0.1375, 0.9636, 0.6572], ["N", 0.6647, 0.8001, 0.5799], ["Al", 0.8388, 0.276, 0.6538], ["Al", 0.6228, 0.4157, 0.6393], ["O", 0.356, 0.3923, 0.5398], ["O", 0.3329, 0.0603, 0.7432], ["Al", 0.3581, 0.6643, 0.5704], ["Al", 0.8265, 0.7846, 0.5907], ["N", 0.8018, 0.9999, 0.6529], ["N", 0.9037, 0.7913, 0.9636], ["O", 0.0077, 0.7785, 0.5024], ["N", 0.3565, 0.4288, 0.8435], ["N", 0.4613, 0.7212, 0.5306], ["N", 0.0319, 0.0209, 0.7004], ["O", 0.6716, 0.5651, 0.5191], ["Al", 0.9822, 0.9099, 0.934], ["Al", 0.1269, 0.5653, 0.9225], ["N", 0.8588, 0.9416, 0.5674], ["Al", 0.1699, 0.5075, 0.5894], ["Al", 0.4453, 0.4255, 0.8893], ["N", 0.4856, 0.0176, 0.9059], ["N", 0.7007, 0.1484, 0.5639], ["Al", 0.4856, 0.8087, 0.8026], ["Al", 0.6249, 0.6309, 0.9214], ["N", 0.9081, 0.2345, 0.803], ["Al", 0.2815, 0.2608, 0.5277], ["N", 0.1412, 0.9592, 0.9371], ["Al", 0.0246, 0.141, 0.8218], ["O", 0.6565, 0.5691, 0.617], ["N", 0.3104, 0.9417, 0.6643], ["N", 0.6118, 0.3098, 0.4967], ["N", 0.3789, 0.6887, 0.7072], ["N", 0.1732, 0.603, 0.4641], ["N", 0.5837, 0.7719, 0.9529], ["Al", 0.0777, 0.6443, 0.5112], ["Al", 0.2617, 0.2947, 0.9414], ["N", 0.8208, 0.4172, 0.8629], ["Al", 0.0045, 0.86, 0.7136], ["Al", 0.4058, 0.9169, 0.6156], ["Al", 0.8525, 0.4377, 0.9217], ["Al", 0.6442, 0.9603, 0.6582], ["N", 0.8425, 0.7143, 0.8152], ["N", 0.1492, 0.1949, 0.9645], ["Al", 0.58, 0.1489, 0.9104], ["Al", 0.8326, 0.5339, 0.5304], ["N", 0.1087, 0.8039, 0.6732], ["Al", 0.3939, 0.061, 0.6931], ["Al", 0.6716, 0.5117, 0.7575], ["Al", 0.6285, 0.7204, 0.5304], ["Al", 0.9156, 0.0319, 0.6135], ["O", 0.6607, 0.5588, 0.8093], ["O", 0.1439, 0.2404, 0.6558], ["Al", 0.3654, 0.6585, 0.8686], ["Al", 0.4252, 0.9215, 0.8659], ["N", 0.356, 0.2077, 0.8035], ["Al", 0.0589, 0.1906, 0.7007], ["N", 0.3626, 0.8709, 0.9783], ["Al", 0.5892, 0.7154, 0.6193], ["N", 0.1996, 0.6113, 0.8724], ["Al", 0.5057, 0.5145, 0.82], ["N", 0.728, 0.807, 0.4922], ["Al", 0.2437, 0.8242, 0.9433], ["N", 0.1656, 0.2716, 0.7331], ["Al", 0.2059, 0.4984, 0.8313], ["Al", 0.5175, 0.7733, 0.7087], ["N", 0.5246, 0.4768, 0.6759], ["Al", 0.9486, 0.8304, 0.8373], ["O", 0.1544, 0.6954, 0.9577], ["Al", 0.4736, 0.8897, 0.9387], ["Al", 0.1336, 0.709, 0.7748], ["O", 0.5351, 0.2724, 0.7371], ["N", 0.8666, 0.705, 0.6427], ["O", 0.0048, 0.1158, 0.8767], ["Al", 0.9017, 0.6935, 0.9164], ["Al", 0.5158, 0.2418, 0.7902], ["O", 0.4972, 0.4983, 0.7598], ["Al", 0.2315, 0.1682, 0.7674], ["Al", 0.7284, 0.8008, 0.8508], ["Al", 0.6272, 0.1833, 0.7035], ["N", 0.5569, 0.3324, 0.5921], ["Al", 0.4612, 0.3974, 0.7166], ["N", 0.6944, 0.4871, 0.9451], ["Al", 0.8837, 0.8614, 0.5132], ["Al", 0.6843, 0.307, 0.858], ["Al", 0.13, 0.1131, 0.9148], ["O", 0.2304, 0.1778, 0.5706], ["O", 0.6201, 0.5611, 0.4434], ["N", 0.5561, 0.3117, 0.8955], ["Al", 0.6617, 0.0192, 0.8368], ["N", 0.9556, 0.2196, 0.524], ["N", 0.6024, 0.0772, 0.4521], ["N", 0.7696, 0.6139, 0.7266], ["O", 0.1893, 0.3534, 0.4934], ["N", 0.0827, 0.3702, 0.5735], ["O", 0.8418, 0.8411, 0.7223], ["N", 0.5471, 0.0135, 0.6151], ["N", 0.7522, 0.6804, 0.8891], ["O", 0.5942, 0.3488, 0.8161], ["O", 0.7687, 0.3905, 0.7451], ["Al", 0.0263, 0.6898, 0.6469], ["N", 0.3004, 0.4445, 0.7034], ["Al", 0.0137, 0.0938, 0.4933], ["N", 0.4146, 0.3397, 0.9654], ["N", 0.8509, 0.026, 0.9387], ["Al", 0.1537, 0.4438, 0.736], ["Al", 0.7983, 0.1637, 0.9689], ["Al", 0.8556, 0.7162, 0.7599], ["N", 0.3518, 0.9087, 0.467], ["Al", 0.4279, 0.8778, 0.5196], ["N", 0.5542, 0.0322, 0.7001], ["O", 0.2473, 0.2139, 0.8932], ["Al", 0.2605, 0.2931, 0.6864], ["N", 0.0003, 0.8041, 0.8897], ["Al", 0.102, 0.2121, 0.6052], ["Al", 0.6739, 0.3109, 0.5505], ["N", 0.9068, 0.2338, 0.702], ["N", 0.7469, 0.107, 0.7377], ["Al", 0.5778, 0.4748, 0.4875], ["Al", 0.2474, 0.032, 0.4794], ["Al", 0.6893, 0.9684, 0.4835], ["O", 0.2163, 0.4465, 0.9406], ["N", 0.1062, 0.8102, 0.8179], ["N", 0.4978, 0.5765, 0.8887], ["N", 0.9718, 0.5036, 0.4966], ["Al", 0.2049, 0.9218, 0.7949], ["N", 0.8011, 0.4099, 0.5672], ["O", 0.2166, 0.8277, 0.749], ["Al", 0.2792, 0.5054, 0.499], ["O", 0.3287, 0.9327, 0.567], ["N", 0.9288, 0.2019, 0.6133]]}, "definitions": "The barrier for holes is the channel's valence edge less the insulator's, and that for electrons is the insulator's conduction edge less the channel's. By our own rule, the glass's valence edge passes over one filled level for every 20 anions, which in oxides usually puts it 0.2 to 0.7 eV under the highest, and with nitrogen can put it further. Its conduction edge passes over up to as many empty levels that are spread over fewer than ten atoms.", "run_times": ["r²SCAN and HSE06 on the channel's crystal in our DFT code (8 atoms): 85 s on 16 vCPUs (Intel Xeon).", "melt, quench and vibrations of the glass with PET-MAD, 6 runs (135 atoms): 2,981 to 3,969 s each on 4 vCPUs (AMD EPYC).", "r²SCAN relaxation of the glass in our DFT code, 6 runs (135 atoms): 101 to 313 s each on 16 vCPUs (AMD EPYC, Intel Xeon).", "levels of the glass in our DFT code, once with HSE06 and twice with dielectric-dependent PBE0, 6 runs (135 atoms): 125 to 267 s each on 16 vCPUs (AMD EPYC).", "melt and quench of the insulator on the channel with PET-MAD, 10 runs (274 atoms): 1,048 to 1,700 s each on 16 vCPUs (AMD EPYC, Intel Xeon).", "r²SCAN relaxation of the stack in our DFT code, 10 runs (274 atoms): 141 to 676 s each on 16 vCPUs (AMD EPYC, Intel Xeon)."]}